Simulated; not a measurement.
{"formula": "Cs2SbI5", "space_group": "I4mm", "property": "spin–orbit splittings at the band edges", "method": {"name": "r²SCAN with spin–orbit coupling", "program": "dft", "known_error": "In our tests on 11 semiconductors with no atom heavier than tellurium, r²SCAN's split-off energies were typically 5% under the measured ones (in Carrier and Wei, arXiv:cond-mat/0403409), while its gaps are usually too narrow, and its spin splittings have had only one test against measurement (Sakano et al., arXiv:1205.3005)."}, "notes": ["The bands, and so the gap, were made self-consistent with spin–orbit coupling, with no atom moved.", "Coordinates of k are in the reciprocal axes of the conventional cell.", "The remaining notes are on the crystal's structure and ground state.", "The gap of a halide in r²SCAN+rVV10 is typically 25 to 35% too narrow, by our tests.", "With spin–orbit coupling a gap in r²SCAN+rVV10 is usually too narrow, so it needn't be nearer the real one than the gap without."], "values": {"r²SCAN_gap_without_the_coupling_eV": 2.22, "r²SCAN_gap_with_the_coupling_eV": 2.06, "valence_top_at": "near k = (0.54, 0.46, 0)", "conduction_bottom_at": "near k = (0.48, 0, 0.44)", "valence_spin_splitting_meV": 34, "valence_spin_splitting_coefficient_α_eV_Å": 0.41, "conduction_spin_splitting_meV": 22, "conduction_spin_splitting_coefficient_α_eV_Å": 0.28}, "structure": {"cell": {"a": 8.641, "c": 10.438}, "sites": [["Cs", "4b", 0, 0.5, 0], ["Sb", "2a", 0, 0, 0.2492], ["I", "2a", 0, 0, 0.9869], ["I", "8c", 0.2474, 0.2474, 0.2494]], "relaxed_in": "r²SCAN+rVV10", "starting_structure": "a calculated one from the Alexandria database"}, "ground_state": {"method": "r²SCAN+rVV10", "program": "dft", "energy_above_hull_meV_per_atom": 43, "magnetic_order": "none"}, "notes_on_the_results": {"notes": ["Without the coupling, neither edge is a threefold level that lies clear of the other bands, so no split-off energy is given.", "Spins at the valence edge: the band's two branches lie 34 meV apart. The edge lies 0.043 Å⁻¹ from the zone-boundary point k = (0.5, 0.5, 0), where time reversal makes them meet, and 12 meV higher than the band there. Near that point they part by 2αk, with a linear coefficient α of 0.41 eV Å along [1 −1 0], 0.13 along [1 1 0], and next to nothing at right angles to both. The spins keep mostly to one axis, along [1 1 0]. Their component along it makes up 94% of their squared length, with each direction of k weighted by its splitting squared. The points that are equivalent to it, or nearly, have other axes, and over them all the share is 50%. Rashba's pattern makes up 27% of the spins' squared length, with the same weights.", "Spins at the conduction edge: the band's two branches lie 22 meV apart. The edge lies 0.041 Å⁻¹ from the zone-boundary point k = (0.5, 0, 0.5), where time reversal makes them meet, and 5.9 meV lower than the band there. Near that point they part by 2αk, with a linear coefficient α of 0.28 eV Å along [1 0 3] and next to nothing across it. The spins keep mostly to one axis, along [0 1 0]. Their component along it makes up 100% of their squared length, with each direction of k weighted by its splitting squared. The points that are equivalent to it, or nearly, have other axes, and over them all the share is 50%. Rashba's pattern makes up 55% of the spins' squared length, with the same weights."]}, "run_times": {"this_property": ["r²SCAN single point, 2 runs (8 atoms): 9 s (3×3×3 k-mesh) and 18 s (5×5×5 k-mesh) on 4 vCPUs (Intel Xeon).", "r²SCAN single point with band energies, 2 runs (8 atoms, 3×3×3 k-mesh): 17 s (bands at 33 k-points) and 19 s (bands at 37 k-points) on 4 vCPUs (Intel Xeon).", "r²SCAN+SOC single point with band energies (8 atoms, 3×3×3 k-mesh, with a search for the band edges over many further k-points): 44 s on 16 vCPUs (Intel Xeon).", "Together these used 16 vCPU-minutes."]}}